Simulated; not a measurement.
{"formula": "Ag2HgGeTe2Se2", "space_group": "C2", "property": "quasiparticle band gap", "method": {"name": "G₀W₀ from HSE06, without phonons or spin–orbit coupling, but for the values that name the coupling", "program": "dft", "known_error": "In our tests on six crystals whose gaps in r²SCAN are too narrow to start from, G₀W₀ from HSE06 without spin–orbit coupling was 0.1 to 0.5 eV wider than the measured gap."}, "notes": ["For the gap with spin–orbit coupling, each band edge is moved as the coupling moves it in r²SCAN.", "The DFT code gives the quasiparticle levels, and our own scripts extrapolate them in plane waves and k-points and interpolate them onto a denser mesh of k-points.", "Coordinates of k are in the reciprocal axes of the conventional cell.", "The remaining notes are on the crystal's structure and ground state.", "The ground state's two gaps alone don't show whether spin–orbit coupling has inverted the bands."], "caution": "The crystal's structure or ground state is in some doubt; see the notes after the results.", "values": {"band_gap_eV": 0.72, "gap_type": "direct", "valence_top_at": "Γ", "conduction_bottom_at": "Γ", "least_direct_gap_eV": 0.72, "numerical_error_eV": 0.06, "quasiparticle_weight_at_valence_top": 0.74, "quasiparticle_weight_at_conduction_bottom": 0.75, "gap_between_the_same_states_in_HSE06_eV": 0.58, "gap_between_the_same_states_with_bare_exchange_eV": 5.2, "band_gap_with_spin_orbit_eV": 0.63, "valence_top_with_spin_orbit_at": "near k = (0.02, 0, 0.02)", "conduction_bottom_with_spin_orbit_at": "near k = (0.02, 0, 0.02)", "least_direct_gap_with_spin_orbit_eV": 0.63}, "structure": {"cell": {"a": 13.499, "b": 6.108, "c": 6.079, "beta": 115.28}, "sites": [["Ag", "4c", 0.2451, 0, 0.2891], ["Hg", "2a", 0, 0.4065, 0], ["Ge", "2b", 0, 0.9214, 0.5], ["Te", "4c", 0.1357, 0.1824, 0.8364], ["Se", "4c", 0.1112, 0.7208, 0.3556]], "relaxed_in": "r²SCAN+rVV10", "starting_structure": "a calculated one from the Open Quantum Materials Database"}, "ground_state": {"method": "r²SCAN+rVV10", "program": "dft", "energy_above_hull_meV_per_atom": 32, "band_gap_eV": 0.23, "band_gap_with_spin_orbit_eV": 0.13, "magnetic_order": "none"}, "notes_on_the_results": {"notes": ["On 32 k-points, with the screening and the empty bands cut off at 100 eV, G₀W₀'s gap is an unconverged 0.65 eV. Extrapolating the mesh, from 16 and 32 points, changes that by +0.04 eV. Extrapolating the basis, by runs with harder PAW files and cutoffs of up to 260 eV on a coarser mesh, and by a remainder that is fitted to higher cutoffs in small cells, changes it by +0.03 eV. The numerical error is about ±0.06 eV, mostly from the basis.", "With the coupling, r²SCAN's least direct gap is 0.14 eV. Its bands are taken not to be inverted, since the states on the gap's two sides don't exchange their weights on the elements.", "The remaining notes are on the crystal's structure and ground state.", "The crystal's relaxation moved far from the starting structure."]}, "run_times": {"this_property": ["G₀W₀@HSE06 quasiparticle energies with their ground state, 5 runs (8 atoms): from 27 s (4 k-points, 622 bands, 105 eV screening cutoff) to 1.7 min (4 k-points, 2,225 bands, 260 eV screening cutoff) on 16 vCPUs (AMD EPYC), summing to 4.5 min.", "G₀W₀@HSE06 quasiparticle energies with their ground state (8 atoms, 4 k-points, 583 bands, 100 eV screening cutoff): 33 s on 4 vCPUs (AMD EPYC).", "r²SCAN+rVV10 single point with band energies, 2 runs (8 atoms, 96 k-points): 13 s (bands at 12 k-points) and 16 s (bands at 2 k-points) on 4 vCPUs.", "r²SCAN single point, 2 runs (8 atoms): 12 s (48 k-points) and 23 s (200 k-points) on 4 vCPUs (AMD EPYC).", "r²SCAN single point with band energies (8 atoms, 96 k-points, bands at 185 k-points): 17 s on 16 vCPUs (AMD EPYC).", "r²SCAN single point with band energies (8 atoms, 96 k-points, bands at 5 k-points): 19 s on 4 vCPUs (AMD EPYC).", "r²SCAN+SOC single point with band energies (8 atoms, 75 k-points, with a search for the band edges over many further k-points): 4 s on one H100 GPU.", "r²SCAN+SOC single point with band energies (8 atoms, 75 k-points, bands at 7 k-points): 11 s on 16 vCPUs (AMD EPYC 9R45).", "r²SCAN single point with band energies, 2 runs (8 atoms): 19 s (96 k-points, bands at 2 k-points) and 20 s (75 k-points, bands at 7 k-points) on 4 vCPUs (Intel Xeon 6975P-C).", "Together these used 91 vCPU-minutes and 4 s of an H100."]}}